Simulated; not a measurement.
{"formula": "CaAgGe2O6", "space_group": "C2/c", "property": "relaxed structure and formation energy", "method": {"name": "r²SCAN", "program": "dft", "known_error": "On oxides and halides in our tests, it missed measured formation enthalpies by 0.07 eV per atom and volumes by 1% on average. Its competing phases and elements may have used one too. Put on one zero, their energies agreed within 0.13 meV per atom in nine of ten, but about one magnetic run in fifty ended in another state."}, "notes": ["A learned potential took the relaxation's first steps, and DFT finished it. No distortion of lower symmetry was looked for, except any that an order of spins or orbitals brings, so the crystal may be unstable against one.", "The hull is built from a list of measured and predicted phases of these elements, in the same method. Most of those were relaxed by a learned potential and then loosely by DFT, which in a few left the potential's cell as it was.", "In our tests the cohesive energies of 22 transition metals missed by 0.4 eV per atom on average, and a compound carries its elements' errors in proportion.", "A label such as O1 counts that element's sites, in the structure's order.", "The formation energy is relative to fcc Ag, fcc Ca, diamond Ge and O₂ molecules.", "Our list of phases has no other structure of this formula, so none was compared.", "Its gap is called direct or indirect in the zone of the magnetic cell, which is twice as large as the crystal's primitive cell and folds its bands.", "r²SCAN can choose the wrong magnetic order, or give one to a crystal that really has none."], "caution": "Some of these results are doubtful; see the notes after them.", "structure": {"cell": {"a": 10.498, "b": 9.696, "c": 5.679, "beta": 108.54}, "sites": [["Ag", "4e", 0, 0.2271, 0.25], ["Ca", "4e", 0, 0.6016, 0.25], ["Ge", "8f", 0.2013, 0.0835, 0.7215], ["O", "8f", 0.1249, 0.4154, 0.1628], ["O", "8f", 0.1257, 0.2413, 0.6181], ["O", "8f", 0.1372, 0.0279, 0.9611]], "relaxed_in": "r²SCAN", "before_relaxation": {"source": "a calculated one from the Alexandria database", "space_group": "C2/c", "cell": {"a": 10.767, "b": 9.813, "c": 5.787, "beta": 109.43}, "sites": [["Ag", "4e", 0, 0.2277, 0.25], ["Ca", "4e", 0, 0.6036, 0.25], ["Ge", "8f", 0.2039, 0.0833, 0.7157], ["O", "8f", 0.1239, 0.4169, 0.1623], ["O", "8f", 0.1263, 0.2414, 0.622], ["O", "8f", 0.1388, 0.0201, 0.9449]]}}, "values": {"formation_energy_eV_per_atom": -1.793, "energy_above_hull_meV_per_atom": 67, "cohesive_energy_eV_per_atom": 4.77, "band_gap_eV": 0.76, "gap_is_direct": false, "least_direct_gap_eV": 0.78, "density_g_per_cm3": 4.72, "volume_Å3_per_atom": 13.7, "magnetic_order": "antiferromagnetic", "kind_of_order_is_decided_in_this_method": false, "net_moment_μB_per_formula_unit": 0.0, "dimensions_of_bonding": 3, "is_polar": false, "nearest_neighbours_Å": {"Ge–O": 1.73, "Ag–O": 2.09, "Ca–O": 2.29}, "neighbours": {"Ag": "6 O (2 at 2.09, 2 at 2.39 and 2 at 2.92 Å, the nearest two 172° apart) [2 more O at 3.16 Å]", "Ca": "6 O (2 at 2.29, 2 at 2.30 and 2 at 2.37 Å) [CaO₆ octahedron, angles 81 to 100°]", "Ge": "4 O (1 at 1.73, 1 at 1.74 and 2 at 1.78 Å) [GeO₄ tetrahedron, angles 104 to 116°]", "O1": "1 Ge at 1.73 Å, 2 Ca at 2.30 and 2.37 Å and 1 Ag at 2.39 Å", "O2": "1 Ge at 1.74 Å, 1 Ag at 2.09 Å and 1 Ca at 2.29 Å", "O3": "2 Ge at 1.78 Å (133° apart) and 1 Ag at 2.92 Å"}, "shortest_distances_of_other_pairs_Å": {"Ag–Ge": 3.16, "Ge–Ge": 3.27, "Ag–Ca": 3.29, "Ca–Ca": 3.46, "Ca–Ge": 3.57}, "lowest_mixture_of_other_formulas": [{"formula": "CaGe2O5", "space_group": "Pbam", "share_of_atoms": 0.8, "formation_energy_eV_per_atom": -2.285, "structure_is_from": "the Materials Project"}, {"formula": "AgO", "space_group": "P2_1/c", "share_of_atoms": 0.2, "formation_energy_eV_per_atom": -0.156, "structure_is_from": "the Materials Project"}], "energy_above_that_mixture_meV_per_atom": 67}, "notes_on_the_results": {"notes": ["Through its 6 O, Ag shares edges with 3 Ca and 2 Ge, and corners with 4 Ge. Through its 6 O, Ca shares edges with 3 Ag and 2 Ca, and corners with 6 Ge. Through its 4 O, Ge shares an edge with 1 Ag, and corners with 2 Ag, 3 Ca and 2 Ge (Ge–O–Ge 133°).", "The CaGe₂O₅ in the mixture lies 2 meV per atom below a measured form, which is in space group P-1 (COD 8103645).", "The magnetic order is undecided, since the lowest states are too close to rank with confidence.", "The gap depends on the order: in r²SCAN and on the same k-points, another state, with a net moment of 1.0 μB per formula unit, has a gap that is 0.15 eV narrower.", "Without a U, the gap in r²SCAN of a compound with moments on an open d shell can be several times too narrow."]}, "run_times": {"relaxation_and_ground_state": ["The learned potential PET-MAD, first guess at the structure, which DFT may not use (20 atoms): 16 s on 4 vCPUs (Intel Xeon).", "r²SCAN single point, 2 runs (20 atoms): 16 s (75 k-points, light settings) and 28 s (36 k-points, spin-polarised) on 4 vCPUs (AMD EPYC).", "r²SCAN single point, 18 runs (spin-polarised): from 8 s (20 atoms, 80 k-points, light settings) to 57 s (40 atoms, 72 k-points) on 16 vCPUs (AMD EPYC), summing to 5.5 min.", "r²SCAN relaxation (20 atoms, 75 k-points, spin-polarised, 7 steps): 25 s on 16 vCPUs (AMD EPYC).", "r²SCAN single point with band energies, 2 runs (40 atoms, 72 k-points, spin-polarised): 82 s (bands at 60 k-points) and 3.3 min (bands at 155 k-points) on 16 vCPUs (AMD EPYC).", "Together these used 2.9 vCPU-hours."]}}